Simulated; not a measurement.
{"formula": "Ag6InSb", "space_group": "Pmm2", "property": "Bader charges", "method": {"name": "r²SCAN, with Bader's analysis of the density", "program": "our DFT code", "known_error": "In our tests on over 100 crystals, our DFT code's and VASP's mean charges of an element differed by 0.01 e in the median, and by about 0.3 e at most, in perchlorates, where our DFT code's match a calculation with all the electrons."}, "notes": ["A Bader charge is not an oxidation state: in a salt it's usually smaller, and in an alloy it also counts how the atoms share the space.", "Our own script averages the atoms' charges, and gives any maximum of the density on a bond between two like atoms of a non-metal or metalloid to those atoms.", "Electrons between the atoms, as in an electride, count as an atom's unless the density has a maximum there.", "The values leave out spin–orbit coupling."], "values": {"mean_charges_e": {"Ag": -0.06, "In": 0.39, "Sb": -0.01}, "mean_basin_volumes_Å3": {"Ag": 18.2, "In": 19.0, "Sb": 22.9}}, "structure": {"cell": {"a": 4.779, "b": 6.038, "c": 5.237}, "sites": [["Ag", "1a", 0, 0, 0], ["Ag", "1d", 0.5, 0.5, 0.3464], ["Ag", "2g", 0, 0.2548, 0.5191], ["Ag", "2h", 0.5, 0.2553, 0.8425], ["In", "1b", 0, 0.5, 0.011], ["Sb", "1c", 0.5, 0, 0.3476]], "relaxed_in": "r²SCAN", "starting_structure": "a calculated one, made by putting other elements into a structure from the Materials Project or the Crystallography Open Database and relaxing it with the learned potential PET-OMat"}, "ground_state": {"method": "r²SCAN", "program": "our DFT code", "energy_above_hull_meV_per_atom": 59, "magnetic_order": "none"}, "run_times": {"this_property": ["Our DFT code, r²SCAN single point with Bader charges (8 atoms, 560 k-points): 57 s on 4 vCPUs (AMD EPYC)."]}}